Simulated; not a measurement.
{"formula": "Ba2PdCuSb2", "space_group": "P-6m2", "property": "optical response and colour of a metal", "method": {"name": "r²SCAN+rVV10", "program": "dft", "known_error": "In our tests on 21 metals, its reflectance near 633 nm missed the measured one by 4 percentage points in the median, but by 19 to 28 in copper, TiN and AuAl₂, and in an earlier test by 38 in VN."}, "notes": ["The spectrum is that of independent particles, without local fields or spin–orbit coupling. The free electrons' damping isn't calculated, but taken as 0.1 eV. The transitions between bands are smeared by 0.1 eV, and their lifetimes, which would smooth peaks and dips, are left out.", "A reflectance is a flat surface's at normal incidence, and the colour is that of its mirror reflection in daylight. They and ε are means over polarisations. The film is free-standing and has that mean ε, and the sunlight is AM1.5G. The sphere is far smaller than the wavelength, and a value for a range is a mean over photon energy. The dip is the lowest clear local minimum from 390 to 750 nm, and its place is only rough.", "The lowest plasmon is taken as the first energy at which ε₁ rises through zero with an ε₂ under 2, or under 5 if that zero is sharp. The strongest peak of energy loss can lie far higher. Over 8 eV ε₁ often grazes zero, so the plasmon can be many eV wide, and another zero could have counted. Its energy hasn't been tested against measurement."], "structure": {"cell": {"a": 4.568, "c": 9.72}, "sites": [["Ba", "2g", 0, 0, 0.2462], ["Pd", "1c", "1/3", "2/3", 0], ["Cu", "1f", "2/3", "1/3", 0.5], ["Sb", "1d", "1/3", "2/3", 0.5], ["Sb", "1e", "2/3", "1/3", 0]], "relaxed_in": "r²SCAN+rVV10", "starting_structure": "a calculated one from the Open Quantum Materials Database"}, "values": {"unscreened_plasma_energy_of_free_electrons_eV": 3.14, "least_unscreened_plasma_energy_over_polarisations_eV": 0.2, "polarisation_of_plasmon_and_onset": "across c", "lowest_plasmon_eV": 11.26, "interband_onset_eV": null, "reflectance_percent": {"450 nm": 28, "550 nm": 39, "633 nm": 39, "650 nm": 39}, "permittivity_at_633_nm": {"ε1": 5.1, "ε2": 10}, "dip_in_reflectance": {"wavelength_nm": 440, "reflectance_percent": 25}, "interband_ε2": {"0.5 eV": 9.2, "0.75 eV": 9.6, "1 eV": 16, "1.25 eV": 4.8, "1.5 eV": 7.0, "2 eV": 9.8, "3 eV": 6.1, "5 eV": 6.7}, "colour_CIELAB": {"L*": 69, "a*": -5, "b*": 11, "C*": 13}, "sunlight_absorbed_by_an_opaque_piece_percent": 59, "daylight_through_a_10_nm_film_percent": 43, "width_of_hyperbolic_range_eV": 0.34, "absorption_of_a_small_sphere_in_water_um2_per_um3": {"400 to 700 nm": 19, "700 to 1350 nm": 8.4}, "mean_interband_ε2_from_800_to_2500_nm": 9.2}, "ground_state": {"method": "r²SCAN+rVV10", "program": "dft", "energy_above_hull_meV_per_atom": 0, "magnetic_order": "none"}, "notes_on_the_results": {"notes": ["The free electrons' plasma energy is 3.14 eV (3.8 across c and 0.2 along c). The plasmon is given for light polarised across c, where the crystal conducts best. That polarisation's ε₁ first rises through zero at 1.40 eV, but with an ε₂ of 6.0 that is too damped to count as a plasmon. The lowest zero that is sharp, or has little loss, is the plasmon at 11.26 eV.", "Up to 8 eV, the mean ε₂ of the transitions between bands has local peaks of 16 at 1.0 eV, 10 at 2.4 eV and 8.6 at 3.9 eV. For light polarised across c, the ε₂ of the transitions between bands is already over 1 at 0.3 eV, the lowest energy that is looked at, so no onset is given. A clear window, in which it stays under 1 just above the plasmon, is looked for only where the plasmon lies under 5 eV.", "At 633 nm, depending on the polarisation, it reflects 43% across c and 33% along c, a contrast of 9 points by the unrounded values.", "Between 0.5 and 5 eV, a small sphere of it in water absorbs with its most prominent peak at 2.64 eV, where its cross-section for each volume is 32 μm² per μm³ and ε is −0.45 + 5.4i for the polarisation that absorbs most. By 5 eV that cross-section has risen further, to 55. The sphere's plasmon needs ε₁ near −3.5 and a small ε₂.", "From 0.3 eV, the lowest energy that is looked at, to 0.64 eV the crystal is hyperbolic: ε₁ is negative for one polarisation and positive for another, and in both larger in size than ε₂. The loss matters least at 0.30 eV, where ε is −121 + 62i across c and 10 + 0.20i along c. Its upper end is set by the negative ε₁, and just beyond it ε is −16 + 17i across c."]}, "run_times": {"this_property": ["r²SCAN+rVV10 single point with independent-particle optics (6 atoms, 500 k-points, 107 bands, k·p interpolation between the k-points): 78 s on 4 vCPUs (AMD EPYC)."]}}